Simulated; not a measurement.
{"material": "amorphous SiO₂/largely crystalline HfO₂ with an oxide layer of 50% Dy and 50% Ti", "family": "dipole layers between amorphous silica and largely crystalline hafnia", "design": {"dopant": "Dy", "codopant": "Ti", "share": 50}, "added_cations_1e14_per_cm2": {"Dy": 3.63, "Ti": 3.63}, "method": "Learned potentials made this structure. NEP89 quenched the two films, and PET-MAD relaxed them, and then, with every mass set to 25 u, melted the middle of the stack at 5000 K, held it at 3200 K for 4.5 ps, cooled it to 1400 K in 9 ps and then to 100 K, and relaxed it. r²SCAN in our DFT code at 500 eV (PAW, Γ point, dipole correction) then relaxed it for up to 12 steps, towards 0.12 eV/Å. Atoms tagged 0 stayed where the potentials put them, and those tagged 2 moved as one body. The undoped stacks' and crystalline oxides' values were calculated beforehand in our DFT code, with the same PAW files. A threshold shift is the vacuum step of a blank, which is the same stack with a layer of HfO₂, less this stack's. The learned potential is poor for open 4f shells, so it melted Y in place of Dy, and only the DFT relaxation tells the two apart. There Dy is trivalent, with its 4f electrons held in the core, so their levels are left out of the gap.", "check_against_measurements": "This method missed its check: for six elements, differences between mean shifts were 0.32 V off, where 0.25 was allowed and predicting no change gives 0.44. That supports a large change's direction, and not its size. The other quantities are unchecked. Measured with Dy alone, in other stacks: about −0.25 V from a 1 nm cap, of which an unknown share reached the interface (Van Elshocht et al., Journal of Vacuum Science and Technology B 27, 209, 2009). Measured with Ti alone, in other stacks: about +0.25 V for 1 nm of its oxide (Maeng et al., Applied Physics Letters 96, 082905, 2010).", "limits": "There is no silicon channel, gate metal or fixed charge, and the layer was put at the interface by hand. The potentials have no explicit long-range electrostatics. PET-MAD's energies favour large dipoles more than r²SCAN's do, so it probably exaggerates differences between layers. The slab's free faces can set its gap. The melt's height is fixed by an assumed volume for each oxide, which the added thickness mostly repeats.", "note": "This is one small glass. Its step scatters from glass to glass by 0.6 to 1.2 V, depending on the layer, so only the mean of many is a prediction. A state's shares are as our DFT code divides it among the atoms, and another division would give other shares.", "caution": "Some of these results are doubtful; see the notes after them.", "zero_of_the_shifts": "The blank only adds HfO₂ to HfO₂, which should shift nothing, yet its vacuum step lies 0.26 ± 0.05 V from that of the stack with no layer, for an unknown cause. So the zero of these shifts is unsure by about that much, and those from the blank were mostly more negative than the measured ones. This layer's mean shift is negative from the blank and positive from the stack with no layer, so the calculation doesn't show which way it moves a threshold.", "threshold_shift_of_all_cells_V": {"mean": -0.219, "standard_error": 0.068, "cells": 127, "mean_from_the_stack_with_no_layer": 0.053}, "r2SCAN": {"vacuum_step_hafnia_less_silica_eV": -1.103, "slab_gap_eV": 3.328, "highest_filled_state_shares": {"Si": 0.0, "O": 0.95, "Hf": 0.04, "Dy": 0.0, "Ti": 0.01}, "lowest_empty_state_shares": {"Si": 0.0, "O": 0.2, "Hf": 0.04, "Dy": 0.01, "Ti": 0.75}, "threshold_shift_V": -0.423, "largest_force_left_eV_per_angstrom": 0.58, "dopants": {"Dy": {"effective_coordination_number": 5.18, "oxygen_bond_angstrom": 2.27, "share_of_its_oxygens_on_Si": 0.19, "share_of_its_oxygens_on_Hf": 1.0}, "Ti": {"effective_coordination_number": 4.28, "oxygen_bond_angstrom": 1.863, "share_of_its_oxygens_on_Si": 0.12, "share_of_its_oxygens_on_Hf": 0.82}}, "Si_O_Si_bridges": 44, "oxygens_on_one_Si": 8, "O_O_bonds": 0}, "structure_from_the_learned_potentials": {"cell_angstrom": [10.5, 10.5, 29.0], "elements": "Si Si O O Si O Si O Si Si O O O O O O Si O O Si O O Si O O O O O Si O O O O Si O O Si Si O O Si O Si Si O O Si Si O O O O O O Si O O O O O O O Si O O Si O Si Si O O Si O O O Hf Hf O Hf Hf O Hf Hf O O O O O O Hf O O O O O O O O O Hf Hf O O O Hf Hf O O O Hf O O O O Hf O Hf O O Hf Hf O Hf Hf Hf Hf O O O O O Hf O Hf O O O O O Hf O O O Hf O O O O Dy O Ti Dy O Ti O O O Ti Dy Dy O O O Ti O O", "tags": "1010111100011110001000011011000000011001111000111010100111000110000100011122122211121221221112212221211211121222212111221211212111222211212111221111111111111111111111", "positions_angstrom": [[0.655, 3.812, 11.814], [3.743, 7.962, 6.194], [9.923, 7.923, 12.637], [6.683, 7.696, 8.089], [9.593, 6.425, 12.008], [1.248, 7.841, 9.534], [6.149, 8.388, 11.229], [2.708, 5.626, 9.252], [7.82, 4.75, 7.247], [2.595, 2.684, 7.523], [5.491, 1.182, 6.36], [4.191, 0.568, 13.638], [3.964, 5.553, 12.681], [4.876, 8.288, 12.248], [6.038, 9.559, 10.116], [7.615, 5.301, 8.765], [2.109, 6.927, 8.503], [10.08, 1.79, 8.36], [6.253, 6.924, 10.49], [6.416, 6.373, 8.973], [4.412, 10.348, 8.322], [3.906, 3.559, 7.842], [4.159, 0.345, 6.786], [7.525, 8.768, 12.0], [6.723, 7.518, 14.258], [9.396, 4.462, 7.083], [4.568, 2.993, 12.717], [4.596, 0.975, 10.938], [6.806, 7.455, 6.477], [1.114, 6.364, 7.371], [6.284, 1.548, 8.857], [2.072, 2.208, 8.959], [2.573, 7.153, 5.342], [4.028, 4.717, 8.963], [5.128, 5.672, 8.31], [0.165, 3.532, 10.281], [10.11, 7.989, 9.584], [6.64, 1.864, 7.291], [7.368, 5.939, 6.221], [2.254, 3.732, 11.851], [0.255, 0.974, 12.289], [0.207, 5.284, 12.303], [9.072, 9.187, 11.971], [9.496, 8.738, 6.549], [3.752, 9.564, 5.894], [1.523, 3.654, 6.85], [4.974, 1.452, 12.484], [0.577, 2.129, 9.561], [4.447, 4.156, 10.411], [0.493, 5.216, 5.154], [8.234, 5.902, 12.697], [6.892, 3.44, 7.014], [0.093, 2.558, 12.717], [9.544, 8.254, 8.11], [1.056, 6.641, 5.779], [9.529, 6.683, 10.388], [9.636, 9.264, 10.447], [0.598, 0.997, 10.697], [3.296, 7.754, 7.758], [2.926, 1.389, 6.633], [8.011, 1.134, 6.894], [9.324, 0.185, 12.564], [3.804, 4.165, 11.912], [10.473, 7.84, 5.597], [5.292, 7.533, 5.861], [9.605, 1.288, 6.866], [10.063, 10.273, 6.484], [5.335, 0.396, 9.565], [0.107, 3.94, 6.146], [7.954, 8.522, 6.007], [10.096, 2.412, 5.757], [7.604, 6.144, 14.192], [0.58, 2.027, 20.208], [0.587, 5.738, 20.224], [1.949, 3.974, 22.029], [8.668, 0.473, 23.411], [3.61, 3.937, 19.828], [4.667, 7.479, 21.836], [3.422, 0.475, 23.421], [6.083, 2.225, 22.31], [3.564, 8.113, 14.727], [10.462, 0.306, 16.145], [4.896, 6.732, 13.964], [9.919, 3.977, 21.825], [5.081, 9.525, 16.369], [9.918, 0.476, 21.829], [4.718, 2.229, 23.787], [10.371, 2.262, 15.657], [4.668, 0.479, 21.833], [0.835, 5.725, 22.311], [2.942, 7.853, 17.876], [6.639, 0.335, 18.54], [3.652, 0.75, 17.981], [9.916, 7.476, 21.826], [1.948, 7.477, 22.031], [0.755, 9.31, 20.186], [9.966, 2.228, 23.785], [7.526, 9.226, 23.835], [7.525, 5.721, 23.84], [3.933, 0.808, 15.957], [6.082, 9.225, 22.313], [1.961, 0.669, 15.803], [1.942, 3.724, 18.704], [2.275, 2.226, 23.846], [10.213, 7.518, 19.656], [4.952, 0.531, 19.661], [3.309, 5.874, 20.057], [2.276, 9.226, 23.845], [10.223, 8.897, 15.578], [3.42, 7.476, 23.422], [7.197, 0.475, 22.019], [4.668, 3.983, 21.835], [1.948, 0.476, 22.032], [1.347, 0.094, 13.021], [0.835, 2.225, 22.314], [3.324, 1.891, 20.165], [7.16, 7.598, 19.268], [6.011, 2.318, 20.222], [9.967, 9.222, 23.785], [8.671, 7.472, 23.412], [6.896, 4.01, 19.406], [7.524, 2.223, 23.834], [1.96, 0.463, 19.535], [4.036, 7.652, 19.72], [0.834, 9.225, 22.314], [6.978, 10.177, 16.739], [7.198, 3.975, 22.02], [8.729, 1.135, 17.324], [6.039, 1.381, 15.699], [8.261, 0.084, 15.116], [7.194, 7.473, 22.027], [3.42, 3.975, 23.422], [9.966, 5.723, 23.782], [8.671, 3.973, 23.41], [6.214, 5.806, 20.195], [5.397, 7.428, 18.173], [4.717, 5.726, 23.797], [8.648, 8.91, 19.699], [2.274, 5.726, 23.842], [10.492, 3.925, 19.551], [8.659, 2.955, 19.555], [8.59, 6.215, 19.317], [4.719, 9.228, 23.791], [6.08, 5.723, 22.318], [3.389, 9.589, 19.952], [8.005, 3.027, 15.041], [3.7, 2.828, 15.921], [0.007, 7.268, 17.699], [1.651, 2.981, 16.679], [8.778, 6.172, 15.314], [7.39, 1.482, 14.391], [3.038, 9.354, 13.062], [5.844, 9.01, 20.221], [9.361, 7.58, 16.395], [6.346, 5.101, 14.353], [7.367, 3.95, 17.429], [4.482, 6.067, 15.91], [8.854, 2.937, 16.742], [5.522, 4.064, 16.177], [9.084, 0.651, 19.614], [7.814, 8.344, 17.229], [10.194, 3.953, 17.527], [5.005, 3.994, 18.436], [4.19, 7.773, 16.691], [6.558, 1.324, 12.759], [0.562, 0.485, 18.058]]}, "structure_after_r2SCAN": {"cell_angstrom": [10.5, 10.5, 29.0], "elements": "Si Si O O Si O Si O Si Si O O O O O O Si O O Si O O Si O O O O O Si O O O O Si O O Si Si O O Si O Si Si O O Si Si O O O O O O Si O O O O O O O Si O O Si O Si Si O O Si O O O Hf Hf O Hf Hf O Hf Hf O O O O O O Hf O O O O O O O O O Hf Hf O O O Hf Hf O O O Hf O O O O Hf O Hf O O Hf Hf O Hf Hf Hf Hf O O O O O Hf O Hf O O O O O Hf O O O Hf O O O O Dy O Ti Dy O Ti O O O Ti Dy Dy O O O Ti O O", "tags": "1010111100011110001000011011000000011001111000111010100111000110000100011122122211121221221112212221211211121222212111221211212111222211212111221111111111111111111111", "positions_angstrom": [[0.731, 3.865, 11.766], [3.743, 7.962, 6.194], [9.971, 7.993, 12.55], [6.683, 7.696, 8.089], [9.73, 6.471, 11.927], [1.285, 7.897, 9.503], [6.145, 8.383, 11.233], [2.705, 5.624, 9.252], [7.82, 4.75, 7.247], [2.595, 2.684, 7.523], [5.491, 1.182, 6.36], [4.449, 0.426, 13.512], [4.061, 5.453, 12.683], [4.929, 8.25, 12.301], [6.027, 9.534, 10.1], [7.615, 5.301, 8.765], [2.109, 6.927, 8.503], [10.08, 1.79, 8.36], [6.268, 6.92, 10.491], [6.416, 6.373, 8.973], [4.412, 10.348, 8.322], [3.906, 3.559, 7.842], [4.159, 0.345, 6.786], [7.544, 8.793, 11.959], [6.965, 7.375, 14.182], [9.396, 4.462, 7.083], [4.643, 2.907, 12.697], [4.63, 0.996, 10.881], [6.806, 7.455, 6.477], [1.114, 6.364, 7.371], [6.284, 1.548, 8.857], [2.072, 2.208, 8.959], [2.573, 7.153, 5.342], [4.028, 4.717, 8.963], [5.128, 5.672, 8.31], [0.209, 3.566, 10.245], [10.156, 8.037, 9.558], [6.64, 1.864, 7.291], [7.368, 5.939, 6.221], [2.318, 3.652, 11.843], [0.218, 1.069, 12.305], [0.414, 5.392, 12.203], [9.076, 9.232, 11.896], [9.496, 8.738, 6.549], [3.752, 9.564, 5.894], [1.523, 3.654, 6.85], [5.132, 1.406, 12.394], [0.588, 2.137, 9.565], [4.473, 4.124, 10.386], [0.493, 5.216, 5.154], [8.416, 5.84, 12.568], [6.892, 3.44, 7.014], [0.066, 2.654, 12.661], [9.544, 8.254, 8.11], [1.056, 6.641, 5.779], [9.596, 6.715, 10.32], [9.669, 9.328, 10.39], [0.671, 1.028, 10.743], [3.296, 7.754, 7.758], [2.926, 1.389, 6.633], [8.011, 1.134, 6.894], [9.234, 0.304, 12.408], [3.874, 4.079, 11.901], [10.473, 7.84, 5.597], [5.292, 7.533, 5.861], [9.605, 1.288, 6.866], [10.063, 10.273, 6.484], [5.35, 0.382, 9.547], [0.107, 3.94, 6.146], [7.954, 8.522, 6.007], [10.096, 2.412, 5.757], [7.841, 6.002, 14.089], [1.022, 1.894, 19.969], [1.055, 5.647, 20.025], [2.455, 3.872, 21.82], [9.175, 0.371, 23.202], [4.079, 3.85, 19.689], [5.174, 7.377, 21.626], [3.928, 0.373, 23.211], [6.589, 2.123, 22.101], [3.851, 7.954, 14.75], [11.088, 0.123, 15.684], [5.112, 6.649, 13.853], [10.426, 3.875, 21.616], [5.623, 9.339, 16.251], [10.425, 0.374, 21.62], [5.224, 2.126, 23.578], [10.977, 2.089, 15.422], [5.174, 0.377, 21.624], [1.342, 5.623, 22.102], [3.383, 7.732, 17.798], [7.211, 0.249, 18.373], [4.205, 0.624, 17.784], [10.423, 7.374, 21.617], [2.454, 7.375, 21.822], [1.188, 9.271, 19.896], [10.472, 2.126, 23.576], [8.032, 9.124, 23.626], [8.032, 5.619, 23.631], [4.508, 0.586, 15.806], [6.589, 9.123, 22.104], [2.652, -0.089, 15.357], [2.37, 3.703, 18.615], [2.782, 2.124, 23.637], [10.697, 7.407, 19.425], [5.457, 0.408, 19.458], [3.798, 5.773, 19.946], [2.783, 9.124, 23.636], [10.678, 8.673, 15.318], [3.927, 7.373, 23.213], [7.704, 0.373, 21.81], [5.174, 3.881, 21.626], [2.454, 0.373, 21.823], [1.129, 0.154, 13.242], [1.341, 2.123, 22.105], [3.801, 1.782, 19.934], [7.642, 7.452, 19.082], [6.482, 2.203, 20.018], [10.473, 9.12, 23.576], [9.178, 7.37, 23.203], [7.364, 3.857, 19.16], [8.031, 2.121, 23.625], [2.446, 0.368, 19.275], [4.5, 7.556, 19.57], [1.34, 9.122, 22.105], [7.521, 10.052, 16.56], [7.704, 3.873, 21.811], [9.356, 0.892, 17.127], [6.53, 1.16, 15.443], [8.739, -0.096, 14.908], [7.701, 7.371, 21.818], [3.927, 3.873, 23.212], [10.473, 5.621, 23.573], [9.177, 3.871, 23.201], [6.733, 5.661, 19.997], [5.859, 7.281, 18.042], [5.224, 5.624, 23.588], [9.115, 8.765, 19.528], [2.781, 5.624, 23.632], [10.911, 3.828, 19.382], [9.093, 2.815, 19.427], [9.089, 6.071, 19.074], [5.226, 9.126, 23.582], [6.587, 5.621, 22.109], [3.872, 9.503, 19.782], [8.539, 2.749, 14.762], [4.111, 2.594, 15.804], [0.474, 7.159, 17.48], [2.111, 2.736, 16.714], [9.068, 6.011, 15.157], [7.857, 1.275, 14.072], [2.985, 9.374, 13.394], [6.337, 8.911, 20.016], [9.791, 7.418, 16.189], [6.635, 4.916, 14.204], [7.804, 3.613, 17.182], [4.866, 5.918, 15.821], [9.355, 2.67, 16.486], [5.869, 3.905, 16.024], [9.466, 0.538, 19.49], [8.299, 8.213, 17.052], [10.611, 3.716, 17.358], [5.443, 3.905, 18.257], [4.621, 7.63, 16.588], [6.719, 1.323, 12.591], [1.424, 0.658, 17.539]]}, "notes_on_the_results": {"known_limit": "Where our DFT code holds a lanthanide's 4f shell in the core, it uses pslibrary's PAW files with an added f projector. That projector was set by agreement with VASP, so a repeat in VASP isn't wholly independent. "}, "run_times": ["melt and quench of 2 cells with the learned potential PET-MAD, 64 runs (166 atoms): 2,446 to 5,198 s each on 4 vCPUs (AMD EPYC, Intel Xeon).", "r²SCAN relaxation in our DFT code, 127 runs (166 atoms): 114 to 1,018 s each on 16 vCPUs (AMD EPYC, Intel Xeon).", "HSE06 single point in our DFT code, 4 runs (166 atoms): 541 to 1,932 s each on 16 vCPUs (AMD EPYC, Intel Xeon)."]}